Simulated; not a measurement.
{"formula": "Sc8Mg", "space_group": "Fmmm", "property": "a calculation that gave no result", "of": {"calculation": "magnetocrystalline anisotropy", "settings": {"functional": "r2SCAN", "self-consistent": false}}, "method": {"name": "magnetocrystalline anisotropy, for the crystal as relaxed in r²SCAN", "program": "dft"}, "notes": ["The remaining notes are on the crystal's structure and ground state.", "r²SCAN can give a metal moments that are too large, or that the real one lacks, and can choose the wrong order."], "caution": "The crystal's structure or ground state is in some doubt; see the notes after the results.", "structure": {"cell": {"a": 4.748, "b": 13.173, "c": 14.29}, "sites": [["Sc", "8h", 0, 0.3316, 0], ["Sc", "8i", 0, 0, 0.3299], ["Sc", "16m", 0, 0.1689, 0.1665], ["Mg", "4a", 0, 0, 0]], "relaxed_in": "r²SCAN", "starting_structure": "a calculated one from the Alexandria database"}, "ground_state": {"method": "r²SCAN", "program": "dft", "energy_above_hull_meV_per_atom": 63, "magnetic_order": "ferrimagnetic"}, "notes_on_the_results": {"notes": ["The anisotropy is not settled, since the spins' response to spin–orbit coupling could not be solved.", "The remaining notes are on the crystal's structure and ground state.", "The crystal's relaxation began in space group I4/mmm with 9 atoms in the primitive cell, and didn't keep that symmetry.", "Against the structure on which the magnetic orders were first compared, the lowest one's relaxation strains the crystal by up to 5.8%."]}, "run_times": {"this_calculation": ["r²SCAN single point with force-theorem magnetic anisotropy, stopped by an error (9 atoms, 192 k-points, spin-polarised): 41 s on 16 vCPUs (AMD EPYC)."]}}